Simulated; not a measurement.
{"material": "amorphous SiO₂/largely crystalline HfO₂ with an oxide layer of 75% Sn and 25% Ge", "family": "dipole layers between amorphous silica and largely crystalline hafnia", "design": {"dopant": "Sn", "codopant": "Ge", "share": 25}, "added_cations_1e14_per_cm2": {"Ge": 1.81, "Sn": 5.44}, "method": "Learned potentials made this structure. NEP89 quenched the two films, and PET-MAD relaxed them, and then, with every mass set to 25 u, melted the middle of the stack at 5000 K, held it at 3200 K for 4.5 ps, cooled it to 1400 K in 9 ps and then to 100 K, and relaxed it. r²SCAN at 500 eV (PAW, Γ point, dipole correction) then relaxed it for up to 12 steps, towards 0.12 eV/Å. Atoms tagged 0 stayed where the potentials put them, and those tagged 2 moved as one body. The undoped stacks' and crystalline oxides' values were calculated beforehand in the DFT code, with the same PAW files. A threshold shift is the vacuum step of a blank, which is the same stack with a layer of HfO₂, less this stack's.", "check_against_measurements": "This method missed its check: for six elements, differences between mean shifts were 0.32 V off, where 0.25 was allowed and predicting no change gives 0.44. That supports a large change's direction, and not its size. The other quantities are unchecked. No measured shift was compared for Ge. No measured shift was compared for Sn.", "limits": "There is no silicon channel, gate metal or fixed charge, and the layer was put at the interface by hand. The potentials have no explicit long-range electrostatics. PET-MAD's energies favour large dipoles more than r²SCAN's do, so it probably exaggerates differences between layers. The slab's free faces can set its gap. The melt's height is fixed by an assumed volume for each oxide, which the added thickness mostly repeats.", "note": "This is one small glass. Its step scatters from glass to glass by 0.6 to 1.2 V, depending on the layer, so only the mean of many is a prediction. A state's shares are as the DFT code divides it among the atoms, and another division would give other shares.", "zero_of_the_shifts": "The blank only adds HfO₂ to HfO₂, which should shift nothing, yet its vacuum step lies 0.26 ± 0.05 V from that of the stack with no layer, for an unknown cause. So the zero of these shifts is unsure by about that much, and those from the blank were mostly more negative than the measured ones.", "threshold_shift_of_all_cells_V": {"mean": 0.03, "standard_error": 0.074, "cells": 123, "mean_from_the_stack_with_no_layer": 0.295}, "left_out_of_the_mean_because": "the gap was under 0.2 eV", "r2SCAN": {"vacuum_step_hafnia_less_silica_eV": -2.962, "slab_gap_eV": 0.162, "highest_filled_state_shares": {"Si": 0.07, "O": 0.93, "Hf": 0.0, "Sn": 0.0, "Ge": 0.0}, "lowest_empty_state_shares": {"Si": 0.03, "O": 0.6, "Hf": 0.03, "Sn": 0.32, "Ge": 0.03}, "threshold_shift_V": 1.03, "largest_force_left_eV_per_angstrom": 0.074, "dopants": {"Ge": {"effective_coordination_number": 3.98, "oxygen_bond_angstrom": 1.749, "share_of_its_oxygens_on_Si": 0.12, "share_of_its_oxygens_on_Hf": 0.5}, "Sn": {"effective_coordination_number": 5.0, "oxygen_bond_angstrom": 2.027, "share_of_its_oxygens_on_Si": 0.54, "share_of_its_oxygens_on_Hf": 0.38}}, "Si_O_Si_bridges": 40, "oxygens_on_one_Si": 16, "O_O_bonds": 0}, "structure_from_the_learned_potentials": {"cell_angstrom": [10.5, 10.5, 29.0], "elements": "Si O O O O Si Si O O O Si O Si O O Si Si O Si Si O O O O O O O Si O O Si O O O O O O O Si O Si Si O O Si O Si O O O O Si O O O O Si O O O Si O O Si O O Si O O Si Si Si O Hf Hf O O O O O O O O Hf O Hf O O O O O Hf O Hf O Hf O O O O O Hf Hf O O Hf Hf O O O O O Hf Hf O O O O Hf Hf O O O O Hf Hf O O O O Hf Hf O O Hf Hf O Hf Hf O O O Hf O O Sn Sn O Sn O O O O O Ge O O O O O O O Sn Ge O Sn O Sn", "tags": "000001011011011100101010101100101100001101100101011011011110000110100100221222121111112221212121122121112212111222111122122112111222222112212211111111111111111111111111", "positions_angstrom": [[2.89, 8.423, 5.799], [7.888, 6.806, 6.147], [8.286, 2.009, 7.125], [9.665, 8.575, 5.651], [4.387, 8.602, 5.224], [0.822, 9.812, 14.09], [6.776, 9.222, 8.68], [4.299, 4.038, 9.239], [1.885, 5.203, 12.929], [8.072, 8.752, 7.816], [9.836, 8.221, 11.157], [2.157, 8.503, 9.9], [1.938, 3.24, 6.866], [6.902, 10.21, 9.871], [8.904, 4.999, 12.855], [7.991, 6.5, 9.413], [1.843, 8.073, 8.34], [3.144, 2.26, 6.386], [7.51, 8.094, 13.248], [1.388, 6.0, 6.341], [5.773, 2.27, 10.585], [4.971, 0.527, 5.634], [1.566, 9.556, 12.65], [1.742, 9.541, 5.442], [0.52, 7.189, 11.694], [8.966, 5.626, 8.335], [8.826, 8.461, 12.408], [1.525, 3.738, 13.487], [0.643, 9.047, 7.799], [0.4, 2.81, 6.562], [10.437, 0.729, 10.157], [2.182, 4.626, 6.103], [7.61, 5.371, 10.552], [0.62, 8.47, 14.978], [7.006, 9.18, 5.389], [5.868, 2.868, 6.078], [1.496, 6.551, 7.872], [10.315, 5.756, 6.043], [2.593, 8.902, 11.459], [6.687, 7.463, 9.197], [8.16, 8.385, 6.222], [6.159, 2.529, 12.1], [6.402, 9.294, 13.32], [10.125, 0.452, 6.171], [8.85, 5.644, 6.712], [2.926, 3.173, 11.14], [0.329, 9.528, 6.261], [3.729, 10.08, 11.524], [4.987, 1.571, 8.137], [9.317, 1.542, 11.009], [3.026, 7.426, 12.014], [9.874, 1.693, 7.143], [1.456, 0.992, 10.657], [7.362, 1.652, 12.903], [2.157, 7.042, 5.364], [6.834, 6.717, 12.701], [7.453, 5.319, 12.14], [2.185, 5.458, 10.337], [9.174, 7.396, 10.006], [5.635, 9.435, 7.554], [4.702, 1.822, 6.545], [6.578, 3.609, 8.44], [3.113, 8.473, 7.416], [1.882, 6.289, 11.708], [9.9, 0.11, 13.858], [1.97, 3.516, 8.451], [2.769, 4.043, 9.767], [10.328, 1.296, 8.628], [8.047, 4.34, 6.248], [5.376, 2.834, 9.117], [7.188, 3.207, 6.97], [5.518, 9.542, 5.94], [3.424, 2.031, 21.949], [10.424, 0.561, 23.342], [9.905, 5.456, 19.775], [6.92, 2.031, 21.953], [5.169, 4.518, 23.719], [5.175, 6.959, 23.77], [5.398, 8.686, 20.179], [5.176, 9.768, 23.715], [2.253, 9.113, 17.482], [7.519, 5.142, 15.382], [5.792, 5.37, 18.479], [3.486, 9.081, 19.241], [1.649, 2.804, 20.116], [10.361, 2.143, 19.338], [10.421, 4.559, 21.762], [10.418, 7.282, 21.956], [10.429, 9.81, 21.758], [7.536, 7.316, 17.383], [1.676, 9.765, 23.713], [1.463, 4.529, 16.887], [3.421, 4.559, 21.763], [3.441, 2.665, 19.131], [10.422, 2.033, 21.956], [7.259, 10.343, 19.82], [0.016, 7.102, 18.845], [3.422, 7.28, 21.959], [8.67, 4.518, 23.717], [6.763, 1.61, 18.98], [6.926, 7.278, 21.95], [1.164, 0.267, 17.03], [0.634, 7.659, 16.802], [8.962, 2.794, 14.814], [1.676, 1.707, 23.765], [3.425, 0.561, 23.34], [4.206, 5.826, 17.214], [8.668, 6.963, 23.776], [4.648, 0.664, 15.506], [6.526, 9.634, 18.088], [9.128, 0.514, 19.766], [3.428, 9.805, 21.758], [6.922, 5.812, 23.346], [8.67, 3.148, 22.244], [4.771, 2.621, 17.294], [0.122, 4.153, 18.443], [7.996, 5.724, 19.595], [2.216, 6.409, 16.922], [6.921, 0.563, 23.344], [8.672, 8.398, 22.241], [8.424, 8.538, 20.042], [1.67, 4.515, 23.718], [8.676, 9.771, 23.709], [8.802, 3.297, 20.126], [6.554, 7.242, 19.033], [1.671, 8.396, 22.241], [3.989, 0.522, 18.743], [7.806, 3.43, 17.441], [2.086, 2.229, 17.091], [5.17, 1.711, 23.772], [5.171, 3.15, 22.244], [5.175, 8.396, 22.242], [1.666, 6.957, 23.771], [6.923, 9.808, 21.761], [10.417, 5.811, 23.347], [6.922, 3.794, 19.232], [10.183, 9.378, 17.489], [1.673, 3.149, 22.242], [3.419, 5.81, 23.349], [3.007, 4.436, 18.347], [8.67, 1.711, 23.771], [6.923, 4.556, 21.762], [10.377, 9.251, 19.532], [0.424, 2.988, 12.613], [1.748, 8.576, 20.144], [6.161, 0.5, 14.148], [5.641, 0.808, 17.453], [2.689, 2.552, 13.723], [9.347, 4.862, 14.773], [6.427, 4.066, 12.462], [4.96, 1.726, 12.944], [4.415, 7.508, 18.32], [5.101, 3.209, 20.082], [10.285, 5.86, 16.246], [8.469, 2.211, 16.426], [1.052, 0.481, 19.082], [7.187, 1.032, 15.931], [7.948, 7.817, 14.792], [0.8, 3.996, 14.945], [5.291, 6.624, 15.768], [3.301, 4.381, 15.758], [1.674, 0.338, 15.058], [2.975, 1.372, 11.849], [7.017, 6.741, 15.833], [10.214, 9.647, 10.516], [9.427, 1.766, 12.93], [9.914, 1.645, 17.269], [3.525, 2.413, 15.639]]}, "structure_after_r2SCAN": {"cell_angstrom": [10.5, 10.5, 29.0], "elements": "Si O O O O Si Si O O O Si O Si O O Si Si O Si Si O O O O O O O Si O O Si O O O O O O O Si O Si Si O O Si O Si O O O O Si O O O O Si O O O Si O O Si O O Si O O Si Si Si O Hf Hf O O O O O O O O Hf O Hf O O O O O Hf O Hf O Hf O O O O O Hf Hf O O Hf Hf O O O O O Hf Hf O O O O Hf Hf O O O O Hf Hf O O O O Hf Hf O O Hf Hf O Hf Hf O O O Hf O O Sn Sn O Sn O O O O O Ge O O O O O O O Sn Ge O Sn O Sn", "tags": "000001011011011100101010101100101100001101100101011011011110000110100100221222121111112221212121122121112212111222111122122112111222222112212211111111111111111111111111", "positions_angstrom": [[2.89, 8.423, 5.799], [7.888, 6.806, 6.147], [8.286, 2.009, 7.125], [9.665, 8.575, 5.651], [4.387, 8.602, 5.224], [0.767, 9.836, 14.004], [6.776, 9.222, 8.68], [4.296, 4.09, 9.212], [1.743, 5.141, 12.88], [8.072, 8.752, 7.816], [9.732, 8.165, 11.178], [2.141, 8.486, 9.904], [1.938, 3.24, 6.866], [6.898, 10.144, 9.903], [8.673, 5.108, 12.71], [7.872, 6.443, 9.348], [1.843, 8.073, 8.34], [3.144, 2.26, 6.386], [7.339, 8.07, 13.097], [1.388, 6.0, 6.341], [5.627, 2.254, 10.558], [4.971, 0.527, 5.634], [1.514, 9.465, 12.638], [1.742, 9.541, 5.442], [0.466, 7.174, 11.68], [8.966, 5.626, 8.335], [8.785, 8.457, 12.488], [1.222, 3.685, 13.314], [0.643, 9.047, 7.799], [0.4, 2.81, 6.562], [10.298, 0.637, 10.112], [2.182, 4.626, 6.103], [7.385, 5.25, 10.387], [0.399, 8.624, 15.017], [7.006, 9.18, 5.389], [5.868, 2.868, 6.078], [1.496, 6.551, 7.872], [10.315, 5.756, 6.043], [2.567, 8.849, 11.452], [6.617, 7.429, 9.098], [8.16, 8.385, 6.222], [5.964, 2.571, 12.063], [6.256, 9.282, 13.116], [10.125, 0.452, 6.171], [8.85, 5.644, 6.712], [2.847, 3.171, 11.063], [0.329, 9.528, 6.261], [3.654, 10.075, 11.524], [4.987, 1.571, 8.137], [9.084, 1.379, 10.891], [2.974, 7.381, 12.039], [9.874, 1.693, 7.143], [1.236, 0.974, 10.778], [7.141, 1.641, 12.81], [2.157, 7.042, 5.364], [6.635, 6.776, 12.418], [7.229, 5.336, 11.963], [2.176, 5.486, 10.315], [8.973, 7.258, 10.173], [5.635, 9.435, 7.554], [4.702, 1.822, 6.545], [6.578, 3.609, 8.44], [3.113, 8.473, 7.416], [1.817, 6.265, 11.693], [9.924, 0.232, 13.806], [1.97, 3.516, 8.451], [2.766, 4.09, 9.725], [10.328, 1.296, 8.628], [8.047, 4.34, 6.248], [5.346, 2.859, 9.082], [7.188, 3.207, 6.97], [5.518, 9.542, 5.94], [2.952, 1.72, 21.737], [9.951, 0.25, 23.13], [9.441, 5.19, 19.573], [6.447, 1.72, 21.742], [4.696, 4.207, 23.507], [4.702, 6.648, 23.558], [4.942, 8.394, 19.979], [4.703, 9.457, 23.503], [1.789, 8.832, 17.364], [7.142, 4.953, 15.139], [5.341, 5.085, 18.274], [3.041, 8.778, 19.056], [1.178, 2.521, 19.916], [9.896, 1.879, 19.132], [9.948, 4.248, 21.55], [9.946, 6.971, 21.745], [9.957, 9.499, 21.546], [7.097, 7.02, 17.178], [1.204, 9.454, 23.501], [1.061, 4.273, 16.735], [2.949, 4.248, 21.552], [2.963, 2.391, 18.911], [9.949, 1.722, 21.744], [6.795, 10.078, 19.616], [-0.419, 6.827, 18.653], [2.95, 6.969, 21.747], [8.197, 4.207, 23.506], [6.332, 1.346, 18.736], [6.454, 6.967, 21.739], [0.669, -0.033, 16.874], [0.248, 7.427, 16.66], [8.655, 2.671, 14.688], [1.204, 1.396, 23.554], [2.952, 0.25, 23.128], [3.797, 5.542, 16.97], [8.196, 6.652, 23.565], [4.339, 0.388, 15.276], [6.093, 9.352, 17.881], [8.662, 0.237, 19.58], [2.956, 9.494, 21.547], [6.45, 5.501, 23.134], [8.198, 2.837, 22.032], [4.256, 2.276, 17.092], [-0.338, 3.899, 18.245], [7.542, 5.458, 19.406], [1.82, 6.149, 16.73], [6.449, 0.252, 23.133], [8.199, 8.087, 22.03], [7.943, 8.256, 19.835], [1.197, 4.204, 23.506], [8.204, 9.46, 23.498], [8.338, 3.019, 19.924], [6.1, 6.974, 18.802], [1.199, 8.085, 22.03], [3.56, 0.198, 18.552], [7.379, 3.25, 17.262], [1.59, 1.989, 17.032], [4.697, 1.4, 23.56], [4.699, 2.84, 22.032], [4.703, 8.085, 22.031], [1.193, 6.646, 23.56], [6.45, 9.497, 21.549], [9.945, 5.5, 23.135], [6.454, 3.526, 19.045], [9.699, 9.094, 17.348], [1.2, 2.838, 22.03], [2.947, 5.499, 23.137], [2.592, 4.196, 18.189], [8.198, 1.4, 23.559], [6.451, 4.245, 21.551], [9.905, 8.966, 19.361], [0.027, 3.143, 12.4], [1.28, 8.288, 19.954], [5.875, 0.433, 13.962], [5.203, 0.516, 17.234], [2.268, 2.388, 13.514], [8.99, 4.711, 14.586], [6.219, 4.106, 12.406], [4.735, 1.806, 12.91], [3.996, 7.235, 18.084], [4.644, 2.902, 19.874], [9.886, 5.686, 16.068], [8.064, 2.051, 16.248], [0.582, 0.196, 18.883], [6.83, 0.853, 15.759], [7.583, 7.675, 14.664], [0.455, 3.864, 14.768], [4.883, 6.375, 15.534], [2.883, 4.02, 15.613], [1.676, 0.292, 15.05], [2.872, 1.371, 11.722], [6.604, 6.538, 15.586], [10.144, 9.541, 10.456], [9.213, 1.727, 12.768], [9.455, 1.374, 17.093], [2.971, 2.009, 15.461]]}, "run_times": ["melt and quench of 2 cells with the learned potential PET-MAD, 64 runs (168 atoms): 3,478 to 8,667 s each on 4 vCPUs (AMD EPYC).", "r²SCAN relaxation, 128 runs (168 atoms): 98 to 833 s each on 16 vCPUs (AMD EPYC, Intel Xeon).", "HSE06 single point, 4 runs (168 atoms): 520 to 907 s each on 16 vCPUs (AMD EPYC, Intel Xeon)."]}